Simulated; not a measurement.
{"formula": "Sr2MnPd3Sn4", "space_group": "P-4m2", "property": "electric field gradients and quadrupole couplings", "method": {"name": "r²SCAN", "program": "our DFT code", "known_error": "In our tests on 74 crystals, none a known magnet or with a U, 83 quadrupole couplings lay typically 10% from the measured ones, but small ones can be far off, and in four salts with nearly degenerate d orbitals Fe's Mössbauer splittings were mostly 1.6 to 3 times too large."}, "notes": ["The gradients are for atoms at rest. Vzz is the tensor's principal value of largest size. A coupling is the size of eQVzz/h, for the isotope's tabulated quadrupole moment Q (Stone, IAEA, INDC(NDS)-0833, 2021). A site's number counts its element's sites in the structure's order.", "Spin–orbit coupling is left out, which can move the gradients at and beside Sn. In our tests it moved some heavy elements' by next to nothing, and Bi's in Bi₂Se₃ by over half.", "The gradients are those of the magnetic state, whose order, uneven filling of the orbitals or slight distortion can give a site a gradient or an asymmetry that the structure's symmetry forbids. Where it makes a site's atoms differ, the largest is given. An NQR line leaves out the hyperfine field of that order, which would split it.", "The remaining notes are on the crystal's structure and ground state.", "r²SCAN can give a metal moments that are too large, or that the real one lacks, and can choose the wrong order."], "caution": "Some of these results are doubtful; see the notes after them.", "values": {"sites": {"Sr": {"Vzz_1e21_V_per_m2": 1.92, "asymmetry": 0.02, "isotope": "87Sr", "quadrupole_coupling_size_MHz": 14.1, "highest_NQR_line_MHz": 2.36}, "Mn": {"Vzz_1e21_V_per_m2": 0.54, "asymmetry": 0.0, "Vzz_axis": "along c", "isotope": "55Mn", "quadrupole_coupling_size_MHz": 4.28, "highest_NQR_line_MHz": 1.28}, "Pd1": {"Vzz_1e21_V_per_m2": 1.7, "asymmetry": 0.0, "isotope": "105Pd", "quadrupole_coupling_size_MHz": 27.2, "highest_NQR_line_MHz": 8.15}, "Pd2": {"Vzz_1e21_V_per_m2": -2.4, "asymmetry": 0.17, "isotope": "105Pd", "quadrupole_coupling_size_MHz": 38.4, "highest_NQR_line_MHz": 11.4}, "Sn1": {"Vzz_1e21_V_per_m2": -12.0, "asymmetry": 0.0}, "Sn2": {"Vzz_1e21_V_per_m2": -13.6, "asymmetry": 0.0}, "Sn3": {"Vzz_1e21_V_per_m2": -8.62, "asymmetry": 0.16}}}, "structure": {"cell": {"a": 4.578, "c": 11.236}, "sites": [["Sr", "2g", 0, 0.5, 0.2474], ["Mn", "1a", 0, 0, 0], ["Pd", "1b", 0.5, 0.5, 0], ["Pd", "2g", 0, 0.5, 0.6286], ["Sn", "1c", 0.5, 0.5, 0.5], ["Sn", "1d", 0, 0, 0.5], ["Sn", "2g", 0, 0.5, 0.869]], "relaxed_in": "r²SCAN", "starting_structure": "a calculated one from the Alexandria database"}, "ground_state": {"method": "r²SCAN", "program": "our DFT code", "energy_above_hull_meV_per_atom": 36, "magnetic_order": "antiferromagnetic"}, "notes_on_the_results": {"notes": ["By Löwdin's projections, Mn's d orbitals hold 5.48 electrons, and dxy + dx²−y² − (dxz + dyz)/2 − dz² is +0.03, with z along the axis of Vzz. These counts move charge from anions to cations, so they compare only between sites with like neighbours, and to about 0.03 electron. A positive imbalance makes Vzz more positive, but uneven p orbitals, which aren't counted, often outweigh it.", "The gradient at Pd1 and Pd2 is what is left of large parts that cancel. In our repeats of gradients over 0.3 × 10²¹ V/m² that passed our other checks, our DFT code's and VASP's sizes differed by over a quarter at 3 of 36 sites of Pd and 12 of 55 of Pt.", "At Sr, Pd1, Pd2, Sn1, Sn2 and Sn3, a coarser mesh of k-points may change the gradient by up to a quarter, or by 0.04 × 10²¹ V/m² where it is small."]}, "run_times": {"this_property": ["Our DFT code, r²SCAN single point with electric field gradients, 2 runs (20 atoms, spin-polarised): 69 s (256 k-points) and 2.0 min (392 k-points) on 16 vCPUs (AMD EPYC).", "Our DFT code, r²SCAN single point (20 atoms, 256 k-points, spin-polarised): 93 s on 16 vCPUs (AMD EPYC).", "Together these used 75 vCPU-minutes."]}}